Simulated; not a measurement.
{"formula": "MgCdSi2P4", "space_group": "I-4", "property": "point defect", "of": {"defect": "Mg vacancy"}, "method": {"name": "DD-RSH-CAM supercell at one k-point, with the atoms held where r²SCAN left them after a search in PBEsol, and corrected for its size", "program": "VASP 6.6.1, with our DFT code for the band gap and the permittivities, and pydefect 0.10.1 for the correction", "known_error": "This sort of defect wasn't checked systematically, but donors' levels deeper than 0.1 eV were 0.4 eV from measured ones on average, and anion vacancies' 0.2 eV."}, "notes": ["Charges from +4 to −2 were calculated, in a supercell of 48 atoms whose images lie 10.4 Å apart. There, at one mean-value k-point, away from Γ, VASP relaxed 33 defect structures with PBEsol, and then, with r²SCAN, the best at each charge that the defect held. A relaxation stops, often at its first step in the second functional, once it is predicted to gain under 4 meV more in the first or 8 meV in the second, and that gain is counted. One that runs out of steps may have up to 50 meV left. The size correction (after Kumagai and Oba) uses a static permittivity of 10.9 to 11.1 by axis.", "At a charge of 0 or above, the vacancy's holes can bond the anions around it in many ways. So further starting structures brought those anions together, or moved one towards the empty site. The most promising new structures, if any, were also relaxed in r²SCAN, and count where it finds them clearly lower. A still lower one isn't ruled out.", "The remaining notes are on the crystal's structure and ground state.", "The gap in r²SCAN is typically 20 to 30% too narrow, by our tests."], "caution": "Some of these results are doubtful; see the notes after them.", "values": {"host_band_gap_eV": 2.2, "stable_charges": null, "transition_levels": [{"charges": "+4/+3", "above_valence_band_eV": null, "below_conduction_band_eV": null}, {"charges": "+3/0", "above_valence_band_eV": null, "below_conduction_band_eV": null}, {"charges": "0/-1", "above_valence_band_eV": 0.67, "below_conduction_band_eV": 1.54}, {"charges": "-1/-2", "above_valence_band_eV": 0.98, "below_conduction_band_eV": 1.23}]}, "structure": {"cell": {"a": 5.702, "c": 10.355}, "sites": [["Mg", "2a", 0, 0, 0], ["Cd", "2c", 0, 0.5, 0.25], ["Si", "2b", 0, 0, 0.5], ["Si", "2d", 0, 0.5, 0.75], ["P", "8g", 0.2056, 0.253, 0.6231]], "relaxed_in": "r²SCAN", "starting_structure": "a calculated one from the Open Quantum Materials Database"}, "ground_state": {"method": "r²SCAN", "program": "our DFT code", "energy_above_hull_meV_per_atom": 0, "magnetic_order": "none"}, "notes_on_the_results": {"notes": ["VASP then ran DD-RSH-CAM on eight of the defect's structures and on the perfect cell, with the atoms held. Those are the states that were stable in r²SCAN or might become so, and the hybrid hasn't tested any other charge. The valence-band top is the perfect cell's highest level, moved by r²SCAN's step from its k-point to the true top, and the gap of 2.2 eV is DD-RSH-CAM's by our DFT code. DD-RSH-CAM's share of exact exchange falls from 100% at short range to 12% at long range, which is the inverse of the crystal's electronic permittivity, and is half way between at 0.4 Å.", "A hybrid can put a charge's structures and spins in another order than r²SCAN does, and tends to favour bonds between anions. So any other one that r²SCAN had relaxed was to be repeated too, if by r²SCAN's differences of energy it would come within 0.2 eV of being stable in DD-RSH-CAM, or within 0.8 eV where it has more such bonds than r²SCAN's choice. That added four runs, at a charge of +1 and 0, but none of them changes the stable states.", "The level (0/−1) lies 0.67 eV above the valence-band top and 1.54 eV below the conduction-band bottom. (−1/−2) lies 0.98 eV above the valence-band top and 1.23 eV below the conduction-band bottom.", "At a charge of −2, its 4 nearest P (at first 2.54 Å away) move about 0.15 Å inwards. At a charge of −1, with one unpaired electron and 47% of the atoms' spin on one P, its 4 nearest P (at first 2.54 Å away) move about 0.15 Å inwards. At a charge of 0, with two unpaired electrons and 63% of the atoms' spin on two P, its 4 nearest P (at first 2.54 Å away) move by up to 0.1 Å outwards and 0.2 Å inwards. At a charge of +3, with one unpaired electron and 51% of the atoms' spin on one Si, one P atom nearby moves 2.6 Å, into the empty site, and then has 3 P at 2.24 to 2.36 Å. At a charge of +4, one P atom nearby moves 2.6 Å, into the empty site, and then has 3 P at 2.24 to 2.35 Å.", "With self-interaction taken out, the study in r²SCAN traps a hole 0.92 eV from the valence-band top, at a charge of −1. Methods can differ by half an eV or more on such a carrier, even on one structure.", "Each charge's spin was chosen at a k-point that splits degenerate levels, and in PBEsol unless another came close there, so a higher one may be the true one. At a charge of +3 and +4 it has in effect become P on Mg's site beside a vacancy of P. No barrier to that change was calculated, so a plain vacancy may persist, with other levels. Only the nearest neighbours are listed, so longer bonds may be left out.", "The study in r²SCAN has these doubts, which the hybrid hasn't tested. With the Fermi level at the valence-band top, Si on Mg's site and a distant vacancy of Si together cost 1.3 eV less, so there this vacancy may turn into such a pair.", "Separate calculations, on this crystal or similar ones, suggest that, at a charge of +2, the vacancy may have a lower structure than this search found, in which an atom of another element has left its own site for the empty one. So the values that this is estimated to change most aren't given, and others may be off by some tenths of an eV. The other values and notes are for the structures that were found, which may persist behind a barrier that wasn't calculated."]}, "run_times": {"this_property": ["Our DFT code, r²SCAN DFPT permittivity and Born charges with their ground state (8 atoms, 5×5×5 k-mesh, further k-points of its own for the field's response): 16 s on 16 vCPUs (AMD EPYC).", "Our DFT code, RPA@r²SCAN dielectric matrix at one q-point with its ground state (8 atoms, 4 k-points, 702 empty bands, 150 eV screening cutoff): 11 s on 16 vCPUs (AMD EPYC).", "Our DFT code, DD-RSH-CAM single point (8 atoms, 4×4×4 k-mesh): 31 s on 16 vCPUs (AMD EPYC).", "Our DFT code, DD-RSH-CAM's screened stand-in single point with band energies (8 atoms, 4×4×4 k-mesh, bands at 2 k-points): 39 s on 16 vCPUs (AMD EPYC).", "Our DFT code, r²SCAN single point (8 atoms, 4×4×4 k-mesh): 4 s on 4 vCPUs (AMD EPYC 9R05).", "Our DFT code, HSE06 single point with band energies (8 atoms, 4×4×4 k-mesh, bands at 2 k-points): 31 s on 16 vCPUs (AMD EPYC).", "Our DFT code, r²SCAN single point with band energies (8 atoms, 5×5×5 k-mesh, bands at 4 k-points): 8 s on 4 vCPUs (Intel Xeon 6975P-C).", "Our DFT code, r²SCAN DFPT Γ-point phonons, permittivity and Born charges with their ground state (8 atoms, 5×5×5 k-mesh, further k-points of its own for the field's response): 2.2 min on 4 vCPUs (Intel Xeon Platinum 8488C).", "pydefect, finite-size charge corrections, 49 runs: 1 to 4 s each on 4 vCPUs, summing to 1.9 min.", "Its runs, timed or not, include those on the perfect crystal, and the semilocal search for the defect's structures."]}}